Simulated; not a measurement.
{"material": "amorphous SiO₂/largely crystalline HfO₂ with an oxide layer of 50% Ba and 50% Y", "family": "dipole layers between amorphous silica and largely crystalline hafnia", "design": {"dopant": "Y", "codopant": "Ba", "share": 50}, "added_cations_1e14_per_cm2": {"Ba": 3.63, "Y": 3.63}, "method": "Learned potentials made this structure. NEP89 quenched the two films, and PET-MAD relaxed them, and then, with every mass set to 25 u, melted the middle of the stack at 5000 K, held it at 3200 K for 4.5 ps, cooled it to 1400 K in 9 ps and then to 100 K, and relaxed it. r²SCAN at 500 eV (PAW, Γ point, dipole correction) then relaxed it for up to 12 steps, towards 0.12 eV/Å. Atoms tagged 0 stayed where the potentials put them, and those tagged 2 moved as one body. The undoped stacks' and crystalline oxides' values were calculated beforehand in the DFT code, with the same PAW files. A threshold shift is the vacuum step of a blank, which is the same stack with a layer of HfO₂, less this stack's.", "check_against_measurements": "This method missed its check: for six elements, differences between mean shifts were 0.32 V off, where 0.25 was allowed and predicting no change gives 0.44. That supports a large change's direction, and not its size. The other quantities are unchecked. No measured shift was compared for Ba. Measured with Y alone, in other stacks: −0.14 V for 0.1 nm of its oxide, and −0.22 V for 0.7 nm (Zheng et al., IEEE Transactions on Electron Devices, 2022).", "limits": "There is no silicon channel, gate metal or fixed charge, and the layer was put at the interface by hand. The potentials have no explicit long-range electrostatics. PET-MAD's energies favour large dipoles more than r²SCAN's do, so it probably exaggerates differences between layers. The slab's free faces can set its gap. The melt's height is fixed by an assumed volume for each oxide, which the added thickness mostly repeats.", "note": "This is one small glass. Its step scatters from glass to glass by 0.6 to 1.2 V, depending on the layer, so only the mean of many is a prediction. A state's shares are as the DFT code divides it among the atoms, and another division would give other shares.", "zero_of_the_shifts": "The blank only adds HfO₂ to HfO₂, which should shift nothing, yet its vacuum step lies 0.26 ± 0.05 V from that of the stack with no layer, for an unknown cause. So the zero of these shifts is unsure by about that much, and those from the blank were mostly more negative than the measured ones.", "threshold_shift_of_all_cells_V": {"mean": -1.091, "standard_error": 0.063, "cells": 128, "mean_from_the_stack_with_no_layer": -0.827}, "r2SCAN": {"vacuum_step_hafnia_less_silica_eV": 1.463, "slab_gap_eV": 3.381, "highest_filled_state_shares": {"Si": 0.0, "O": 0.93, "Hf": 0.04, "Y": 0.0, "Ba": 0.03}, "lowest_empty_state_shares": {"Si": 0.25, "O": 0.7, "Hf": 0.01, "Y": 0.01, "Ba": 0.02}, "threshold_shift_V": -1.86, "largest_force_left_eV_per_angstrom": 0.074, "dopants": {"Ba": {"effective_coordination_number": 6.55, "oxygen_bond_angstrom": 2.74, "share_of_its_oxygens_on_Si": 0.42, "share_of_its_oxygens_on_Hf": 0.67}, "Y": {"effective_coordination_number": 5.33, "oxygen_bond_angstrom": 2.313, "share_of_its_oxygens_on_Si": 0.43, "share_of_its_oxygens_on_Hf": 0.67}}, "Si_O_Si_bridges": 42, "oxygens_on_one_Si": 12, "O_O_bonds": 0}, "structure_from_the_learned_potentials": {"cell_angstrom": [10.5, 10.5, 30.0], "elements": "Si O O Si Si Si Si O O Si Si O Si O O O O O O Si O O Si O O O O Si O Si O Si O O O O O O Si O O O Si O Si O Si Si O Si O Si Si O O Si O O O O O O O Si O Si O O O O O O O O O O Hf O O O O O O Hf Hf O Hf Hf Hf Hf O Hf O O Hf Hf Hf O O O O O O Hf Hf O O O O O O O Hf O O Hf O O O O O Hf O Hf O O O O O O O Hf O Hf O Hf Hf O O O Hf O Hf Hf Y O O Ba Y O Ba Ba O Y Y O Ba O O O O O", "tags": "111001111100101010001101100110101000101010111000011100101001101101110101111211211211111112111211211121221121112122111221211122121221121121112211111111111111111111", "positions_angstrom": [[6.93, 10.08, 12.043], [5.957, 4.531, 12.19], [4.078, 0.047, 15.067], [3.596, 3.694, 6.414], [5.059, 10.08, 8.233], [7.488, 4.709, 11.81], [1.332, 5.129, 12.766], [8.529, 10.431, 11.748], [0.018, 8.54, 14.48], [0.892, 8.326, 13.15], [6.963, 6.134, 8.001], [6.933, 4.547, 8.291], [9.642, 9.59, 10.827], [4.485, 0.013, 5.023], [6.451, 9.678, 13.506], [4.47, 0.942, 7.537], [2.368, 8.824, 13.549], [0.477, 1.61, 7.68], [4.698, 9.013, 7.086], [1.615, 8.083, 6.872], [4.376, 2.444, 14.039], [10.206, 5.771, 9.157], [4.222, 6.594, 6.366], [8.38, 4.267, 13.095], [8.012, 3.752, 10.574], [10.227, 4.294, 7.023], [6.672, 10.283, 8.4], [3.477, 5.885, 10.977], [6.023, 0.771, 11.388], [5.058, 1.201, 6.02], [9.036, 3.19, 15.217], [3.952, 9.093, 5.622], [10.098, 0.013, 9.574], [4.401, 7.62, 5.086], [2.312, 8.982, 5.663], [0.42, 6.954, 6.8], [4.144, 7.245, 11.361], [8.428, 6.353, 7.298], [4.381, 3.332, 9.472], [5.656, 6.439, 7.109], [0.345, 9.204, 11.847], [4.059, 3.789, 7.961], [4.448, 0.783, 10.91], [3.666, 2.126, 10.357], [7.272, 3.28, 9.201], [4.502, 2.638, 5.569], [7.608, 0.792, 7.501], [0.862, 3.185, 7.498], [8.03, 2.126, 8.372], [7.539, 7.541, 10.595], [6.367, 3.873, 14.883], [0.923, 5.004, 9.898], [9.959, 5.845, 7.539], [2.048, 3.235, 6.397], [8.954, 8.251, 10.264], [10.395, 0.1, 7.934], [6.791, 7.077, 9.27], [1.39, 3.783, 8.924], [3.802, 5.15, 5.765], [2.103, 6.081, 10.124], [4.377, 10.113, 9.735], [8.996, 0.065, 7.072], [0.596, 4.459, 11.42], [3.544, 1.058, 13.906], [0.916, 9.347, 7.673], [7.933, 4.252, 14.689], [5.843, 2.661, 9.535], [6.592, 8.674, 11.249], [6.688, 1.162, 6.185], [2.975, 5.074, 12.405], [2.917, 7.122, 7.281], [7.833, 6.268, 11.529], [7.312, 0.948, 15.87], [1.458, 3.654, 20.393], [0.543, 8.903, 20.032], [6.793, 0.298, 24.977], [9.153, 1.582, 16.362], [9.154, 10.302, 20.345], [8.723, 6.074, 23.337], [8.514, 1.208, 18.253], [3.458, 4.72, 15.345], [9.987, 4.034, 22.596], [8.723, 7.023, 17.765], [0.072, 0.456, 18.986], [9.062, 8.441, 19.196], [2.585, 7.802, 16.352], [0.217, 4.202, 18.906], [7.285, 5.734, 17.459], [0.263, 2.421, 21.701], [5.32, 5.874, 23.846], [1.421, 0.989, 20.556], [5.642, 2.358, 22.089], [3.922, 0.055, 20.865], [3.633, 9.465, 23.805], [5.836, 9.761, 19.778], [10.373, 6.003, 21.994], [7.659, 7.652, 22.631], [3.947, 2.671, 20.529], [6.353, 2.927, 20.286], [5.998, 7.012, 16.615], [6.705, 4.875, 24.821], [9.103, 7.619, 21.165], [0.425, 7.575, 23.101], [5.553, 9.916, 23.786], [5.26, 6.816, 20.527], [6.51, 8.374, 21.114], [7.467, 2.74, 22.887], [6.31, 6.063, 22.118], [9.594, 2.721, 20.08], [3.672, 7.592, 21.557], [2.045, 2.537, 22.722], [0.042, 5.883, 19.956], [2.797, 0.609, 22.549], [6.118, 7.945, 23.957], [8.803, 4.313, 18.086], [4.096, 6.522, 16.18], [3.916, 5.264, 20.333], [6.438, 0.33, 22.169], [4.679, 4.161, 22.823], [6.343, 5.557, 19.243], [3.566, 6.606, 24.349], [2.943, 4.156, 21.739], [6.351, 3.426, 17.629], [3.247, 1.111, 19.218], [8.602, 9.331, 23.248], [9.946, 0.866, 22.692], [4.04, 5.443, 17.802], [8.958, 2.461, 24.926], [7.327, 9.225, 18.621], [1.894, 5.7, 22.314], [4.513, 1.352, 23.373], [7.849, 2.838, 19.046], [10.238, 0.532, 15.211], [8.235, 0.99, 23.807], [3.57, 2.672, 17.738], [10.227, 9.388, 21.945], [8.359, 4.117, 24.022], [2.024, 0.089, 17.989], [0.366, 2.232, 17.598], [2.027, 1.393, 14.392], [2.516, 7.733, 23.104], [1.512, 9.664, 22.853], [4.777, 3.999, 18.943], [4.748, 4.5, 13.801], [5.449, 1.731, 16.332], [3.691, 0.401, 12.342], [0.988, 4.272, 14.058], [2.269, 7.42, 19.072], [4.492, 8.439, 13.098], [4.768, 8.26, 19.168], [7.719, 8.921, 15.823], [10.292, 2.022, 13.037], [4.795, 6.568, 14.168], [2.033, 3.256, 16.165], [1.638, 9.84, 15.751], [5.077, 0.641, 18.421], [0.086, 6.36, 15.789], [4.318, 4.755, 10.211], [0.882, 6.692, 12.851], [8.146, 5.635, 15.466], [1.269, 4.848, 17.386], [10.022, 9.511, 17.663]]}, "structure_after_r2SCAN": {"cell_angstrom": [10.5, 10.5, 30.0], "elements": "Si O O Si Si Si Si O O Si Si O Si O O O O O O Si O O Si O O O O Si O Si O Si O O O O O O Si O O O Si O Si O Si Si O Si O Si Si O O Si O O O O O O O Si O Si O O O O O O O O O O Hf O O O O O O Hf Hf O Hf Hf Hf Hf O Hf O O Hf Hf Hf O O O O O O Hf Hf O O O O O O O Hf O O Hf O O O O O Hf O Hf O O O O O O O Hf O Hf O Hf Hf O O O Hf O Hf Hf Y O O Ba Y O Ba Ba O Y Y O Ba O O O O O", "tags": "111001111100101010001101100110101000101010111000011100101001101101110101111211211211111112111211211121221121112122111221211122121221121121112211111111111111111111", "positions_angstrom": [[6.952, 10.088, 12.015], [6.015, 4.558, 12.096], [4.158, 0.039, 14.98], [3.596, 3.694, 6.414], [5.059, 10.08, 8.233], [7.552, 4.734, 11.755], [1.376, 5.128, 12.734], [8.55, 10.431, 11.707], [0.017, 8.516, 14.421], [0.914, 8.31, 13.112], [6.963, 6.134, 8.001], [6.933, 4.547, 8.291], [9.66, 9.585, 10.8], [4.485, 0.013, 5.023], [6.484, 9.685, 13.473], [4.47, 0.942, 7.537], [2.388, 8.805, 13.495], [0.477, 1.61, 7.68], [4.698, 9.013, 7.086], [1.615, 8.083, 6.872], [4.366, 2.449, 13.9], [10.221, 5.781, 9.148], [4.222, 6.594, 6.366], [8.462, 4.281, 13.012], [8.075, 3.769, 10.522], [10.227, 4.294, 7.023], [6.672, 10.283, 8.4], [3.498, 5.922, 10.948], [6.038, 0.768, 11.345], [5.058, 1.201, 6.02], [9.116, 3.192, 15.107], [3.952, 9.093, 5.622], [10.124, 0.032, 9.564], [4.401, 7.62, 5.086], [2.312, 8.982, 5.663], [0.42, 6.954, 6.8], [4.18, 7.276, 11.315], [8.428, 6.353, 7.298], [4.39, 3.342, 9.478], [5.656, 6.439, 7.109], [0.361, 9.176, 11.798], [4.059, 3.789, 7.961], [4.458, 0.776, 10.893], [3.675, 2.125, 10.339], [7.282, 3.285, 9.199], [4.502, 2.638, 5.569], [7.608, 0.792, 7.501], [0.862, 3.185, 7.498], [8.03, 2.126, 8.372], [7.569, 7.559, 10.56], [6.442, 3.796, 14.748], [0.945, 5.023, 9.888], [9.959, 5.845, 7.539], [2.048, 3.235, 6.397], [8.964, 8.279, 10.173], [10.395, 0.1, 7.934], [6.785, 7.08, 9.259], [1.39, 3.783, 8.924], [3.802, 5.15, 5.765], [2.122, 6.105, 10.084], [4.369, 10.108, 9.717], [8.996, 0.065, 7.072], [0.635, 4.456, 11.394], [3.564, 1.044, 13.858], [0.916, 9.347, 7.673], [7.995, 4.236, 14.595], [5.853, 2.675, 9.539], [6.627, 8.686, 11.216], [6.688, 1.162, 6.185], [3.008, 5.092, 12.357], [2.917, 7.122, 7.281], [7.909, 6.294, 11.483], [7.37, 0.979, 15.791], [1.518, 3.693, 20.289], [0.639, 8.921, 19.949], [6.852, 0.333, 24.873], [9.208, 1.61, 16.282], [9.241, 10.303, 20.22], [8.782, 6.11, 23.233], [8.6, 1.185, 18.162], [3.571, 4.688, 15.299], [10.046, 4.069, 22.492], [8.799, 7.006, 17.653], [0.168, 0.452, 18.894], [9.184, 8.407, 19.097], [2.612, 7.782, 16.27], [0.256, 4.214, 18.826], [7.335, 5.733, 17.375], [0.319, 2.46, 21.61], [5.38, 5.91, 23.743], [1.497, 1.039, 20.438], [5.7, 2.394, 21.989], [4.008, 0.09, 20.767], [3.693, 9.501, 23.701], [5.938, 9.773, 19.662], [10.425, 6.037, 21.905], [7.719, 7.688, 22.527], [4.014, 2.704, 20.433], [6.428, 2.973, 20.186], [6.055, 7.011, 16.519], [6.764, 4.911, 24.717], [9.165, 7.643, 21.065], [0.484, 7.611, 22.997], [5.612, 9.952, 23.683], [5.321, 6.857, 20.438], [6.568, 8.416, 21.02], [7.526, 2.776, 22.783], [6.367, 6.1, 22.007], [9.636, 2.745, 19.986], [3.719, 7.626, 21.443], [2.104, 2.573, 22.618], [0.073, 5.913, 19.834], [2.856, 0.645, 22.446], [6.178, 7.98, 23.853], [8.854, 4.295, 17.973], [4.15, 6.521, 16.115], [3.984, 5.294, 20.245], [6.498, 0.365, 22.066], [4.738, 4.197, 22.72], [6.393, 5.601, 19.14], [3.626, 6.641, 24.245], [3.003, 4.194, 21.652], [6.411, 3.467, 17.525], [3.341, 1.129, 19.134], [8.661, 9.367, 23.144], [10.005, 0.901, 22.588], [4.084, 5.469, 17.732], [9.017, 2.497, 24.822], [7.443, 9.196, 18.53], [1.953, 5.736, 22.21], [4.573, 1.387, 23.269], [7.904, 2.817, 18.938], [10.238, 0.525, 15.12], [8.294, 1.026, 23.704], [3.644, 2.692, 17.664], [10.29, 9.42, 21.867], [8.419, 4.152, 23.918], [2.12, 0.118, 17.886], [0.431, 2.227, 17.496], [2.055, 1.359, 14.364], [2.576, 7.769, 23.001], [1.571, 9.7, 22.749], [4.847, 4.026, 18.874], [4.812, 4.482, 13.738], [5.506, 1.75, 16.261], [3.693, 0.376, 12.296], [1.064, 4.262, 14.021], [2.333, 7.378, 19.007], [4.518, 8.444, 13.1], [4.838, 8.299, 19.055], [7.813, 8.935, 15.774], [10.379, 1.994, 12.988], [4.848, 6.548, 14.086], [2.099, 3.236, 16.121], [1.615, 9.814, 15.764], [5.191, 0.689, 18.326], [0.116, 6.335, 15.731], [4.323, 4.777, 10.178], [0.905, 6.681, 12.792], [8.166, 5.62, 15.367], [1.321, 4.842, 17.301], [10.175, 9.465, 17.548]]}, "run_times": ["melt and quench of 2 cells with the learned potential PET-MAD, 64 runs (162 atoms): 2,029 to 4,530 s each on 4 vCPUs (AMD EPYC, Intel Xeon).", "r²SCAN relaxation, 128 runs (162 atoms): 105 to 1,453 s each on 16 vCPUs (AMD EPYC, Intel Xeon).", "HSE06 single point, 4 runs (162 atoms): 361 to 460 s each on 16 vCPUs (AMD EPYC)."]}